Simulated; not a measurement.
{"material": "amorphous SiO₂/largely crystalline HfO₂ with an oxide layer of 50% P and 50% Yb, at 3.6×10¹⁴ cations/cm²", "family": "thinner and thicker dipole layers between amorphous silica and largely crystalline hafnia", "design": {"dopant": "P", "codopant": "Yb", "share": 50, "cations": 4}, "added_cations_1e14_per_cm2": {"P": 1.81, "Yb": 1.81}, "method": "Learned potentials made this structure. NEP89 quenched the two films, and PET-MAD relaxed them, and then, with every mass set to 25 u, melted the middle of the stack at 5000 K, held it at 3200 K for 4.5 ps, cooled it to 1400 K in 9 ps and then to 100 K, and relaxed it. r²SCAN in VASP at 420 eV (PAW, Γ point, dipole correction) then relaxed it for up to 12 steps, towards 0.12 eV/Å. Atoms tagged 0 stayed where the potentials put them, and those tagged 2 moved as one body. A threshold shift is the vacuum step of a blank, which is the same stack with a layer of HfO₂, less this stack's. The learned potential is poor for open 4f shells, so it melted Lu in place of Yb, and only the DFT relaxation tells the two apart. There Yb is trivalent, with its 4f electrons held in the core, so their levels are left out of the gap. In trials with P alone, at eight cations a cell, no chain of bonds joined the silica to the hafnia in 3 of 16 cells. The shift of such a cell is that of two separate faces with the oxide between them, and not of a bonded gate stack. Our DFT code has no PAW file of Eu, Gd or Yb with 4f in the core, so VASP calculated these cells. The undoped ones are our DFT code's. The blank's layer has as many cations as this one. What HSE06 adds to the blank is taken from a blank with eight. No cell was tested for whether bonds still join the silica to the hafnia.", "check_against_measurements": "At this dose the method failed its check. With La, Al and Y, mean shifts from the blank were 0.165 V off, where predicting no shift gives 0.166, though the three came out in the measured order. From the stack with no layer, which wasn't the check's zero, they were 0.05 V off. The measured values were interpolated or scaled from other doses, and the other elements and quantities are unchecked at this one. No measured shift was compared for P. No measured shift was compared for Yb.", "limits": "There is no silicon channel, gate metal or fixed charge, and the layer was put at the interface by hand. The potentials have no explicit long-range electrostatics. PET-MAD's energies favour large dipoles more than r²SCAN's do, so it probably exaggerates differences between layers. The slab's free faces can set its gap. The melt's height is fixed by an assumed volume for each oxide, which the added thickness mostly repeats.", "note": "This is one small glass. Its step scatters from glass to glass by 0.6 to 1.2 V, depending on the layer, so only the mean of many is a prediction. A state's shares are of its weight inside VASP's PAW spheres, and another division would give other shares.", "zero_of_the_shifts": "The blank only adds HfO₂ to HfO₂, which should shift nothing, yet its vacuum step lies 0.21 ± 0.05 V from that of the stack with no layer, for an unknown cause. So the zero of these shifts is unsure by about that much, and those from the blank were mostly more negative than the measured ones. This layer's mean shift is negative from the blank and positive from the stack with no layer, so the calculation doesn't show which way it moves a threshold.", "threshold_shift_of_all_cells_V": {"mean": -0.205, "standard_error": 0.078, "cells": 126, "mean_from_the_stack_with_no_layer": 0.014}, "r2SCAN": {"vacuum_step_hafnia_less_silica_eV": -0.611, "slab_gap_eV": 4.018, "highest_filled_state_shares": {"O": 0.88, "Si": 0.0, "Hf": 0.11, "Yb": 0.01, "P": 0.0}, "lowest_empty_state_shares": {"O": 0.12, "Si": 0.01, "Hf": 0.87, "Yb": 0.0, "P": 0.0}, "threshold_shift_V": -0.803, "largest_force_left_eV_per_angstrom": 0.088, "dopants": {"P": {"effective_coordination_number": 3.88, "oxygen_bond_angstrom": 1.535, "share_of_its_oxygens_on_Si": 0.38, "share_of_its_oxygens_on_Hf": 0.5}, "Yb": {"effective_coordination_number": 4.78, "oxygen_bond_angstrom": 2.161, "share_of_its_oxygens_on_Si": 0.38, "share_of_its_oxygens_on_Hf": 0.5}}, "Si_O_Si_bridges": 42, "oxygens_on_one_Si": 11, "O_O_bonds": 0}, "structure_from_the_learned_potentials": {"cell_angstrom": [10.5, 10.5, 28.0], "elements": "O O O O O Si Si Si Si O Si Si O O O O O O O O Si Si O O Si Si O O O O Si O O Si Si O O Si O O Si Si Si Si O Si O O O O O O Si Si O O O Si O O O O O Si O O O O O Si O O Hf O Hf Hf Hf Hf O O O O O O O O O O O Hf O O O O O O O O O O O O O O Hf Hf Hf O O O O O Hf Hf Hf O O O O O Hf Hf Hf Hf Hf Hf O Hf O Hf Hf O O O O O Hf Hf O O Hf O O O O Yb O O O O P O P Yb O O", "tags": "011010011110010011100101011000111100001111111011100001110000000000111001221111211121211221222121121212211212212121211212122122221122111121222112111111111111", "positions_angstrom": [[1.5, 6.109, 8.557], [8.593, 3.681, 10.318], [9.398, 9.578, 11.772], [9.453, 1.032, 5.23], [8.877, 6.124, 14.475], [4.208, 8.184, 6.235], [9.647, 2.476, 6.025], [8.575, 5.776, 12.898], [9.912, 8.046, 11.598], [3.897, 9.448, 10.652], [7.237, 4.186, 9.512], [3.072, 6.487, 8.424], [7.533, 4.379, 7.926], [9.815, 4.888, 12.294], [8.498, 3.562, 5.611], [2.8, 2.696, 7.549], [2.043, 1.438, 9.708], [0.875, 3.544, 10.718], [2.971, 2.082, 12.019], [9.347, 2.106, 7.588], [7.524, 4.675, 6.34], [10.0, 4.396, 10.773], [7.769, 8.031, 7.669], [2.066, 0.46, 13.863], [6.704, 9.218, 7.698], [0.092, 6.791, 8.92], [8.631, 7.134, 11.968], [3.265, 4.152, 5.465], [8.193, 6.123, 5.955], [9.105, 8.671, 5.429], [1.666, 2.144, 11.125], [4.582, 5.065, 12.049], [8.78, 0.789, 9.805], [7.253, 1.545, 10.604], [9.963, 10.041, 5.741], [0.976, 9.902, 5.222], [5.645, 8.907, 6.514], [2.952, 1.328, 8.414], [6.098, 0.451, 10.773], [0.383, 1.248, 11.662], [5.012, 6.026, 10.889], [1.916, 7.175, 13.394], [9.463, 0.622, 11.469], [8.518, 6.219, 16.017], [9.867, 5.563, 9.647], [2.338, 2.895, 5.992], [8.162, 1.49, 11.954], [3.803, 6.476, 9.87], [6.312, 5.413, 10.027], [3.351, 7.867, 7.588], [0.69, 3.065, 5.86], [9.98, 10.101, 7.364], [4.397, 5.188, 6.103], [5.035, 10.227, 9.784], [5.883, 9.076, 9.064], [3.024, 7.729, 12.252], [5.934, 4.643, 5.9], [2.359, 10.478, 5.837], [3.961, 5.355, 7.671], [3.424, 9.337, 5.415], [2.252, 0.192, 7.469], [2.692, 1.472, 5.242], [4.458, 0.77, 8.677], [8.807, 7.499, 6.562], [10.143, 7.243, 7.425], [4.354, 6.725, 5.488], [10.451, 7.979, 10.03], [5.371, 7.585, 11.558], [6.522, 2.708, 9.771], [9.003, 0.622, 8.145], [7.481, 0.161, 7.715], [0.563, 7.653, 12.622], [3.839, 5.06, 22.349], [4.989, 3.309, 22.774], [2.498, 8.832, 18.704], [5.098, 10.108, 17.16], [7.886, 8.53, 18.466], [0.228, 6.868, 17.574], [10.239, 3.319, 22.778], [1.299, 3.286, 19.208], [9.118, 2.318, 17.771], [1.254, 1.085, 16.787], [2.547, 3.317, 22.725], [7.071, 5.791, 16.643], [5.309, 5.061, 20.96], [3.983, 8.312, 17.421], [4.597, 9.612, 13.0], [5.308, 8.562, 20.958], [10.235, 10.318, 22.773], [3.851, 1.167, 13.728], [7.794, 10.316, 22.724], [7.836, 8.566, 20.766], [5.31, 1.564, 20.955], [5.971, 1.169, 14.293], [2.544, 10.314, 22.721], [6.544, 10.238, 19.068], [9.396, 5.229, 17.016], [2.588, 1.569, 20.766], [8.87, 10.215, 17.983], [2.586, 8.568, 20.761], [6.729, 3.341, 15.316], [4.986, 10.313, 22.77], [4.984, 6.811, 22.773], [6.656, 6.74, 19.02], [5.231, 6.716, 17.076], [1.174, 10.319, 21.248], [2.254, 1.649, 18.424], [7.837, 5.065, 20.768], [10.235, 6.815, 22.774], [1.305, 10.372, 19.206], [7.792, 6.819, 22.724], [3.874, 0.089, 15.686], [6.428, 3.313, 21.248], [7.604, 1.575, 18.63], [1.178, 3.319, 21.25], [4.539, 5.755, 15.442], [1.19, 8.589, 17.215], [7.839, 1.568, 20.767], [4.312, 5.655, 18.375], [7.796, 3.316, 22.725], [2.56, 4.832, 18.597], [3.837, 8.562, 22.346], [9.087, 8.566, 22.352], [7.942, 5.209, 18.632], [6.424, 6.813, 21.249], [9.09, 5.065, 22.352], [2.543, 6.818, 22.717], [3.842, 1.562, 22.349], [1.579, 6.858, 19.142], [9.752, 0.756, 16.515], [6.425, 10.314, 21.248], [0.058, 8.568, 20.962], [3.722, 0.144, 18.503], [6.891, 3.438, 19.066], [6.45, 8.539, 17.01], [1.589, 5.484, 16.954], [9.091, 1.568, 22.353], [1.79, 9.844, 15.408], [0.06, 1.572, 20.962], [2.588, 5.063, 20.764], [1.172, 6.817, 21.245], [3.159, 3.23, 17.489], [10.348, 9.969, 15.2], [0.058, 5.067, 20.96], [3.892, 3.046, 14.408], [5.479, 4.512, 13.895], [7.191, 5.048, 12.841], [8.982, 7.677, 16.608], [1.993, 5.63, 13.736], [6.43, 1.28, 16.807], [6.864, 1.845, 15.322], [8.322, 1.386, 15.195], [4.247, 8.598, 11.962], [2.753, 4.56, 15.351], [2.177, 8.044, 14.702], [9.231, 6.878, 19.004]]}, "structure_after_r2SCAN": {"cell_angstrom": [10.5, 10.5, 28.0], "elements": "O O O O O Si Si Si Si O Si Si O O O O O O O O Si Si O O Si Si O O O O Si O O Si Si O O Si O O Si Si Si Si O Si O O O O O O Si Si O O O Si O O O O O Si O O O O O Si O O Hf O Hf Hf Hf Hf O O O O O O O O O O O Hf O O O O O O O O O O O O O O Hf Hf Hf O O O O O Hf Hf Hf O O O O O Hf Hf Hf Hf Hf Hf O Hf O Hf Hf O O O O O Hf Hf O O Hf O O O O Yb O O O O P O P Yb O O", "tags": "011010011110010011100101011000111100001111111011100001110000000000111001221111211121211221222121121212211212212121211212122122221122111121222112111111111111", "positions_angstrom": [[1.5, 6.109, 8.557], [8.563, 3.743, 10.309], [9.375, 9.665, 11.736], [9.453, 1.032, 5.23], [8.714, 6.349, 14.385], [4.208, 8.184, 6.235], [9.647, 2.476, 6.025], [8.449, 5.916, 12.825], [9.868, 8.137, 11.524], [3.884, 9.479, 10.653], [7.204, 4.229, 9.511], [3.072, 6.487, 8.424], [7.533, 4.379, 7.926], [9.689, 4.961, 12.31], [8.498, 3.562, 5.611], [2.8, 2.696, 7.549], [2.009, 1.486, 9.681], [0.835, 3.65, 10.712], [2.974, 2.239, 11.924], [9.347, 2.106, 7.588], [7.524, 4.675, 6.34], [9.948, 4.477, 10.794], [7.769, 8.031, 7.669], [1.985, 0.57, 13.64], [6.704, 9.218, 7.698], [0.104, 6.831, 8.92], [8.575, 7.222, 11.829], [3.265, 4.152, 5.465], [8.193, 6.123, 5.955], [9.105, 8.671, 5.429], [1.638, 2.248, 11.072], [4.478, 5.094, 11.987], [8.759, 0.832, 9.793], [7.226, 1.583, 10.598], [9.963, 10.041, 5.741], [0.976, 9.902, 5.222], [5.645, 8.907, 6.514], [2.952, 1.328, 8.414], [6.101, 0.465, 10.758], [0.349, 1.368, 11.611], [4.99, 6.081, 10.882], [1.83, 7.339, 13.384], [9.445, 0.706, 11.464], [8.234, 6.514, 15.892], [9.843, 5.644, 9.671], [2.338, 2.895, 5.992], [8.142, 1.569, 11.94], [3.806, 6.547, 9.853], [6.284, 5.464, 10.009], [3.351, 7.867, 7.588], [0.69, 3.065, 5.86], [9.98, 10.101, 7.364], [4.397, 5.188, 6.103], [5.035, 10.228, 9.786], [5.879, 9.076, 9.062], [2.995, 7.814, 12.277], [5.934, 4.643, 5.9], [2.359, 10.478, 5.837], [3.961, 5.355, 7.671], [3.424, 9.337, 5.415], [2.252, 0.192, 7.469], [2.692, 1.472, 5.242], [4.458, 0.77, 8.677], [8.807, 7.499, 6.562], [10.143, 7.243, 7.425], [4.354, 6.725, 5.488], [10.454, 8.07, 9.971], [5.329, 7.626, 11.589], [6.489, 2.752, 9.781], [9.003, 0.622, 8.145], [7.481, 0.161, 7.715], [0.501, 7.756, 12.556], [3.478, 5.428, 22.19], [4.628, 3.677, 22.614], [2.159, 9.203, 18.566], [4.821, 10.42, 17.113], [7.564, 8.853, 18.344], [-0.082, 7.211, 17.423], [9.878, 3.687, 22.618], [0.962, 3.641, 19.06], [8.876, 2.561, 17.593], [1.028, 1.388, 16.625], [2.186, 3.685, 22.565], [6.761, 6.146, 16.493], [4.949, 5.429, 20.801], [3.688, 8.659, 17.357], [4.584, 9.688, 13.0], [4.948, 8.93, 20.798], [9.875, 10.686, 22.613], [3.748, 1.379, 13.664], [7.433, 10.684, 22.564], [7.475, 8.934, 20.607], [4.949, 1.932, 20.796], [5.835, 1.453, 14.117], [2.184, 10.682, 22.561], [6.204, 10.608, 18.916], [9.067, 5.542, 16.951], [2.228, 1.937, 20.606], [8.57, 10.492, 17.876], [2.226, 8.936, 20.601], [6.604, 3.577, 15.211], [4.626, 10.681, 22.611], [4.623, 7.179, 22.613], [6.298, 7.085, 18.867], [4.916, 7.052, 16.955], [0.814, 10.687, 21.088], [1.932, 1.997, 18.31], [7.477, 5.433, 20.609], [9.874, 7.183, 22.614], [0.945, 10.74, 19.049], [7.432, 7.187, 22.564], [3.674, 0.399, 15.583], [6.067, 3.681, 21.089], [7.343, 1.909, 18.471], [0.817, 3.687, 21.09], [4.288, 5.984, 15.372], [0.886, 8.927, 17.076], [7.478, 1.936, 20.608], [3.949, 6.004, 18.222], [7.436, 3.684, 22.566], [2.206, 5.202, 18.482], [3.476, 8.93, 22.187], [8.726, 8.934, 22.192], [7.602, 5.568, 18.502], [6.063, 7.181, 21.089], [8.73, 5.433, 22.193], [2.182, 7.186, 22.557], [3.482, 1.93, 22.189], [1.224, 7.211, 19.002], [9.542, 0.964, 16.418], [6.065, 10.682, 21.088], [-0.302, 8.936, 20.802], [3.373, 0.493, 18.373], [6.623, 3.772, 18.893], [6.141, 8.865, 16.888], [1.263, 5.818, 16.824], [8.73, 1.936, 22.193], [1.594, 10.12, 15.253], [-0.3, 1.94, 20.802], [2.227, 5.431, 20.604], [0.812, 7.185, 21.086], [2.847, 3.577, 17.4], [10.173, 10.284, 15.016], [-0.302, 5.435, 20.8], [3.72, 3.239, 14.377], [5.31, 4.732, 13.878], [7.035, 5.242, 12.78], [8.692, 7.991, 16.438], [1.863, 5.796, 13.721], [6.206, 1.536, 16.648], [6.705, 2.079, 15.194], [8.139, 1.583, 15.078], [4.223, 8.664, 11.986], [2.534, 4.718, 15.354], [2.011, 8.284, 14.657], [8.887, 7.247, 18.859]]}, "run_times": ["melt and quench of 2 cells with the learned potential PET-MAD, 64 runs (156 atoms): 1,892 to 5,159 s each on 4 vCPUs (AMD EPYC, Intel Xeon).", "r²SCAN relaxation in VASP, 128 runs (156 atoms): 728 to 9,802 s each on 16 vCPUs (AMD EPYC, Intel Xeon).", "HSE06 single point in VASP, 4 runs (156 atoms): 1,035 to 1,265 s each on 16 vCPUs (AMD EPYC, Intel Xeon)."]}